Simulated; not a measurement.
{"formula": "Bi2Se", "space_group": "P-3m1", "property": "surface energy and work function", "of": {"face": "(0 0 0 1)", "termination": "Bi, with Bi at 1.70 Å and Se at 4.18 Å beneath it as cut"}, "method": {"name": "r²SCAN+rVV10 on a slab", "program": "dft", "known_error": "In our r²SCAN tests, work functions were 0.2 eV too low on average and up to 0.7 (37 faces of 16 crystals), and five elements' mean surface energies within 21% of measurement; compounds' are untested."}, "notes": ["The surface stress is rough: in our test on one face of a metal, it went from 0.8 to 1.9 N/m with the mesh and the thickness.", "Layers, chains or molecules can stay where the learned potential left them, with forces under the limit, so the outer atoms' moves are unsure.", "The cut breaks no bond between nearest neighbours.", "The slab is bare and stoichiometric. A learned potential (PET-OMat) chose its cut and starting positions, from which r²SCAN+rVV10 relaxed it. A reconstruction may have been missed, and no other thickness was tried.", "The values leave out spin–orbit coupling."], "caution": "The crystal's structure or ground state is in some doubt; see the notes after the results.", "structure": {"cell": {"a": 4.328, "c": 17.605}, "sites": [["Bi", "2c", 0, 0, 0.3276], ["Bi", "2d", "1/3", "2/3", 0.1028], ["Bi", "2d", "1/3", "2/3", 0.4239], ["Se", "1a", 0, 0, 0], ["Se", "2d", "1/3", "2/3", 0.8134]], "relaxed_in": "r²SCAN+rVV10", "starting_structure": "a guess, made by putting other elements into a structure that a learned potential had relaxed, and scaling its cell", "slab": {"atoms": 9, "thickness_A": 17.6, "surface_cell": {"a": 4.33, "b": 4.33, "gamma": 120.0}}}, "values": {"surface_energy_J_per_m2": 0.26, "cleavage_energy_meV_per_A2": 32.1, "work_function_eV": 4.53, "tensile_surface_stress_averaged_over_directions_N_per_m": 0.8, "outer_atoms_move_out_from_slab_middle_A": {"Bi": 0.05}}, "ground_state": {"method": "r²SCAN+rVV10", "program": "dft", "energy_above_hull_meV_per_atom": 7, "magnetic_order": "none"}, "notes_on_the_results": {"notes": ["Another cut of this face gives 0.23 J/m², as the mean of its two sides.", "The remaining notes are on the crystal's structure and ground state.", "The ground state's bands, in r²SCAN+rVV10, touch or overlap only slightly, and that functional can close a real gap.", "Spin–orbit coupling takes the ground state's density of states at the Fermi level from 0.05 to 0.08 per eV per atom."]}, "run_times": {"this_property": ["The learned potential PET-OMat, first guess at the structure, which DFT may not use (9 atoms): 10 s on 4 vCPUs (Intel Xeon).", "The learned potential PET-OMat, screening and relaxations of candidate slabs, 3 runs (at most 128 atoms): from 46 s (1 face) to 4.4 min (14 faces) on 16 vCPUs, summing to 6.3 min.", "r²SCAN+rVV10 relaxation in a fixed cell, 5 runs (cell with vacuum): from 10 s (9 atoms, 81 k-points, 7 steps) to 92 s (27 atoms, 18 k-points, 7 steps) on 16 vCPUs (AMD EPYC), summing to 4.1 min.", "r²SCAN+rVV10 single point, 2 runs (9 atoms, 169 k-points, cell with vacuum): 16 to 24 s each on 4 vCPUs (AMD EPYC).", "r²SCAN+rVV10 single point, 6 runs: from 11 s (9 atoms, 676 k-points) to 51 s (27 atoms, 39 k-points, cell with vacuum) on 16 vCPUs (AMD EPYC), summing to 3.7 min.", "Together these used 3.8 vCPU-hours.", "These runs were for 5 cuts of its faces together."]}}